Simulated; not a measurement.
{"series": "Zn on In in InAs", "what_changes": "the dopant's concentration, and with it the shape of its ordered array", "about": "These values are gathered from the members' own records, and the series may have further members that aren't given here. A pair of members is compared in the methods that have both. The methods disagree on it if two put it in opposite orders, each by more than any stated margin, and it's otherwise too close to tell if one is within that margin. Signs are counted likewise. A percentage is null where the mean size is within the margin. Agreement between methods doesn't show that they're right.", "quantities": [{"quantity": "free electrons for each dopant, with holes negative", "methods_and_checks": ["Plane-wave PAW calculations in VASP 6.6.1 (our patched build) of ordered supercells with the undoped lattice, on r²SCAN's structures (with rVV10 in a layered host), with no spin–orbit coupling. Our own script unfolds their bands onto the host's."], "members": [{"member": "1.56% of the In sites (2.8×10²⁰ cm⁻³)", "r²SCAN": -1.0, "TASK": -1.0, "LAK": -1.0}, {"member": "3.12% of the In sites (5.6×10²⁰ cm⁻³)", "HSE06": -1.0, "r²SCAN": -1.0, "TASK": -1.0, "LAK": -1.0}, {"member": "3.7% of the In sites (6.6×10²⁰ cm⁻³)", "HSE06": -1.0, "r²SCAN": -1.0, "TASK": -1.0, "LAK": -1.0}, {"member": "6.25% of the In sites (1.1×10²¹ cm⁻³)", "HSE06": -1.0, "r²SCAN": -1.0, "TASK": -1.0, "LAK": -1.0}], "agreement": {"margin": 0.15, "all methods": {"on_each_member's_sign": {"agree": 4, "disagree": 0}, "on_each_pair's_order": {"agree": 0, "disagree": 0, "too_close_to_tell": 6}}, "TASK against r²SCAN": {"on_each_member's_sign": {"agree": 4, "disagree": 0}, "on_each_pair's_order": {"agree": 0, "disagree": 0, "too_close_to_tell": 6}, "mean_difference": 0.0, "mean_absolute_difference_as_percent_of_the_mean_size": 0.0, "mean_absolute_difference_in_changes_between_members_as_percent_of_their_mean_size": null}, "LAK against r²SCAN": {"on_each_member's_sign": {"agree": 4, "disagree": 0}, "on_each_pair's_order": {"agree": 0, "disagree": 0, "too_close_to_tell": 6}, "mean_difference": 0.0, "mean_absolute_difference_as_percent_of_the_mean_size": 0.0, "mean_absolute_difference_in_changes_between_members_as_percent_of_their_mean_size": null}, "HSE06 against r²SCAN": {"on_each_member's_sign": {"agree": 3, "disagree": 0}, "on_each_pair's_order": {"agree": 0, "disagree": 0, "too_close_to_tell": 3}, "mean_difference": 0.0, "mean_absolute_difference_as_percent_of_the_mean_size": 0.0, "mean_absolute_difference_in_changes_between_members_as_percent_of_their_mean_size": null}}}, {"quantity": "the change in the gap between the host's band edges, at the undoped lattice, in eV", "methods_and_checks": ["Plane-wave PAW calculations in VASP 6.6.1 (our patched build) of ordered supercells with the undoped lattice, on r²SCAN's structures (with rVV10 in a layered host), with no spin–orbit coupling. Our own script unfolds their bands onto the host's. None of these functionals has the carriers' dynamical screening, which narrows a real doped crystal's gap, and only the hybrid has part of their exchange. The gap's narrowing by carriers missed our check: for Si in β-Ga₂O₃ and Zn in GaAs, HSE06 gave only about 12% of that inferred from measurements, and the meta-GGAs about 5%. For 11 isovalent dopants in tetrahedral hosts and In₂O₃, HSE06's change of gap, with the lattice free, always had the measured sign, and a median error of 0.02 eV, or 18% (15 to 34% in the meta-GGAs). It missed our check on the differences between one host's dopants. The array's shape matters. For 147 dopants in two shapes of cell, scaled to one concentration, r²SCAN's change of gap differed by a median of 0.012 eV (28% of it), and for one in ten by over 0.04 eV, or more than its own size. The edges are the host's own, at Γ and at Γ, and each is the mean of any states that the dopant splits, at one k-point of the cell. Its own states, a split-off one or another valley may lie further into the gap."], "members": [{"member": "1.56% of the In sites (2.8×10²⁰ cm⁻³)", "r²SCAN": -0.002, "TASK": -0.004, "LAK": -0.009}, {"member": "3.12% of the In sites (5.6×10²⁰ cm⁻³)", "HSE06": -0.011, "r²SCAN": 0.005, "TASK": 0.003, "LAK": -0.007}, {"member": "3.7% of the In sites (6.6×10²⁰ cm⁻³)", "HSE06": -0.016, "r²SCAN": 0.005, "TASK": 0.002, "LAK": -0.008}, {"member": "6.25% of the In sites (1.1×10²¹ cm⁻³)", "HSE06": -0.014, "r²SCAN": 0.01, "TASK": 0.007, "LAK": -0.01}], "agreement": {"margin": 0.01, "all methods": {"on_each_member's_sign": {"agree": 0, "disagree": 0, "too_close_to_tell": 4}, "on_each_pair's_order": {"agree": 0, "disagree": 0, "too_close_to_tell": 6}}, "TASK against r²SCAN": {"on_each_member's_sign": {"agree": 0, "disagree": 0, "too_close_to_tell": 4}, "on_each_pair's_order": {"agree": 1, "disagree": 0, "too_close_to_tell": 5}, "mean_difference": -0.0025, "mean_absolute_difference_as_percent_of_the_mean_size": null, "mean_absolute_difference_in_changes_between_members_as_percent_of_their_mean_size": null}, "LAK against r²SCAN": {"on_each_member's_sign": {"agree": 0, "disagree": 0, "too_close_to_tell": 4}, "on_each_pair's_order": {"agree": 0, "disagree": 0, "too_close_to_tell": 6}, "mean_difference": -0.013, "mean_absolute_difference_as_percent_of_the_mean_size": null, "mean_absolute_difference_in_changes_between_members_as_percent_of_their_mean_size": null}, "HSE06 against r²SCAN": {"on_each_member's_sign": {"agree": 0, "disagree": 0, "too_close_to_tell": 3}, "on_each_pair's_order": {"agree": 0, "disagree": 0, "too_close_to_tell": 3}, "mean_difference": -0.0203, "mean_absolute_difference_as_percent_of_the_mean_size": null, "mean_absolute_difference_in_changes_between_members_as_percent_of_their_mean_size": null}}}, {"quantity": "the change in the gap once the lattice is free, in eV", "methods_and_checks": ["Plane-wave PAW calculations in VASP 6.6.1 (our patched build) of ordered supercells with the undoped lattice, on r²SCAN's structures (with rVV10 in a layered host), with no spin–orbit coupling. Our own script unfolds their bands onto the host's. None of these functionals has the carriers' dynamical screening, which narrows a real doped crystal's gap, and only the hybrid has part of their exchange. The gap's narrowing by carriers missed our check: for Si in β-Ga₂O₃ and Zn in GaAs, HSE06 gave only about 12% of that inferred from measurements, and the meta-GGAs about 5%. For 11 isovalent dopants in tetrahedral hosts and In₂O₃, HSE06's change of gap, with the lattice free, always had the measured sign, and a median error of 0.02 eV, or 18% (15 to 34% in the meta-GGAs). It missed our check on the differences between one host's dopants. The array's shape matters. For 147 dopants in two shapes of cell, scaled to one concentration, r²SCAN's change of gap differed by a median of 0.012 eV (28% of it), and for one in ten by over 0.04 eV, or more than its own size. The edges are the host's own, at Γ and at Γ, and each is the mean of any states that the dopant splits, at one k-point of the cell. Its own states, a split-off one or another valley may lie further into the gap. To that is added the undoped host's change of gap, in r²SCAN, under the strain that would free the doped cell."], "members": [{"member": "1.56% of the In sites (2.8×10²⁰ cm⁻³)", "r²SCAN": 0.02, "TASK": 0.017, "LAK": 0.013}, {"member": "3.12% of the In sites (5.6×10²⁰ cm⁻³)", "HSE06": 0.031, "r²SCAN": 0.047, "TASK": 0.045, "LAK": 0.036}, {"member": "3.7% of the In sites (6.6×10²⁰ cm⁻³)", "HSE06": 0.034, "r²SCAN": 0.055, "TASK": 0.052, "LAK": 0.042}, {"member": "6.25% of the In sites (1.1×10²¹ cm⁻³)", "HSE06": 0.069, "r²SCAN": 0.094, "TASK": 0.091, "LAK": 0.074}], "agreement": {"margin": 0.01, "all methods": {"on_each_member's_sign": {"agree": 4, "disagree": 0}, "on_each_pair's_order": {"agree": 5, "disagree": 0, "too_close_to_tell": 1}}, "TASK against r²SCAN": {"on_each_member's_sign": {"agree": 4, "disagree": 0}, "on_each_pair's_order": {"agree": 5, "disagree": 0, "too_close_to_tell": 1}, "mean_difference": -0.00275, "mean_absolute_difference_as_percent_of_the_mean_size": 5.1, "mean_absolute_difference_in_changes_between_members_as_percent_of_their_mean_size": 1.3}, "LAK against r²SCAN": {"on_each_member's_sign": {"agree": 4, "disagree": 0}, "on_each_pair's_order": {"agree": 5, "disagree": 0, "too_close_to_tell": 1}, "mean_difference": -0.0128, "mean_absolute_difference_as_percent_of_the_mean_size": 23.6, "mean_absolute_difference_in_changes_between_members_as_percent_of_their_mean_size": 17.8}, "HSE06 against r²SCAN": {"on_each_member's_sign": {"agree": 3, "disagree": 0}, "on_each_pair's_order": {"agree": 2, "disagree": 0, "too_close_to_tell": 1}, "mean_difference": -0.0207, "mean_absolute_difference_as_percent_of_the_mean_size": 31.6, "mean_absolute_difference_in_changes_between_members_as_percent_of_their_mean_size": 19.1}}}, {"quantity": "the Fermi level's depth into the valence band, in eV", "methods_and_checks": ["Plane-wave PAW calculations in VASP 6.6.1 (our patched build) of ordered supercells with the undoped lattice, on r²SCAN's structures (with rVV10 in a layered host), with no spin–orbit coupling. Our own script unfolds their bands onto the host's. The rise of the absorption edge, or of the Fermi level over the valence edge, missed our check: for 10 donors in oxides and GaN, HSE06's was always above the measured one, by a median of 0.24 eV, or 82%, and the meta-GGAs' by 0.23 to 0.29 eV. It had the right order in 39 of the 41 pairs of one lab's samples that differ by over 0.05 eV. Between two shapes of cell, for 120 donors and acceptors in r²SCAN, the dopant's effect on the Fermi level differed by a median of 0.006 eV (2% of its depth), and for one in ten by over 0.04 eV (9%). Its effect on the mass differed by under 4% of the mass for nine in ten."], "members": [{"member": "1.56% of the In sites (2.8×10²⁰ cm⁻³)", "r²SCAN": 0.113, "TASK": 0.117, "LAK": 0.109}, {"member": "3.12% of the In sites (5.6×10²⁰ cm⁻³)", "HSE06": 0.19, "r²SCAN": 0.178, "TASK": 0.184, "LAK": 0.172}, {"member": "3.7% of the In sites (6.6×10²⁰ cm⁻³)", "HSE06": 0.213, "r²SCAN": 0.198, "TASK": 0.205, "LAK": 0.192}, {"member": "6.25% of the In sites (1.1×10²¹ cm⁻³)", "HSE06": 0.291, "r²SCAN": 0.273, "TASK": 0.281, "LAK": 0.263}], "agreement": {"margin": 0.03, "all methods": {"on_each_member's_sign": {"agree": 4, "disagree": 0}, "on_each_pair's_order": {"agree": 5, "disagree": 0, "too_close_to_tell": 1}}, "TASK against r²SCAN": {"on_each_member's_sign": {"agree": 4, "disagree": 0}, "on_each_pair's_order": {"agree": 5, "disagree": 0, "too_close_to_tell": 1}, "mean_difference": 0.00625, "mean_absolute_difference_as_percent_of_the_mean_size": 3.3, "mean_absolute_difference_in_changes_between_members_as_percent_of_their_mean_size": 2.6}, "LAK against r²SCAN": {"on_each_member's_sign": {"agree": 4, "disagree": 0}, "on_each_pair's_order": {"agree": 5, "disagree": 0, "too_close_to_tell": 1}, "mean_difference": -0.0065, "mean_absolute_difference_as_percent_of_the_mean_size": 3.4, "mean_absolute_difference_in_changes_between_members_as_percent_of_their_mean_size": 3.6}, "HSE06 against r²SCAN": {"on_each_member's_sign": {"agree": 3, "disagree": 0}, "on_each_pair's_order": {"agree": 2, "disagree": 0, "too_close_to_tell": 1}, "mean_difference": 0.015, "mean_absolute_difference_as_percent_of_the_mean_size": 6.9, "mean_absolute_difference_in_changes_between_members_as_percent_of_their_mean_size": 6.3}}}, {"quantity": "the holes' optical mass, in free electron masses", "methods_and_checks": ["Plane-wave PAW calculations in VASP 6.6.1 (our patched build) of ordered supercells with the undoped lattice, on r²SCAN's structures (with rVV10 in a layered host), with no spin–orbit coupling. Our own script unfolds their bands onto the host's. The masses missed our check against measured plasma energies: for 10 pairs of host and dopant, HSE06's median error was 32%, and the meta-GGAs' 19 to 34%. In HSE06, Mo in In₂O₃ got no mass, and counts as a miss. P in Ge was within 1%, Sn in In₂O₃ about 10% too light, C in GaAs 45% too heavy, and Nb in SrTiO₃ 65% too light. Two labs' masses for Al in ZnO themselves differ by a factor of 1.8. Between two shapes of cell, for 120 donors and acceptors in r²SCAN, the dopant's effect on the Fermi level differed by a median of 0.006 eV (2% of its depth), and for one in ten by over 0.04 eV (9%). Its effect on the mass differed by under 4% of the mass for nine in ten."], "members": [{"member": "1.56% of the In sites (2.8×10²⁰ cm⁻³)", "r²SCAN": 0.462, "TASK": 0.446, "LAK": 0.477}, {"member": "3.12% of the In sites (5.6×10²⁰ cm⁻³)", "HSE06": 0.443, "r²SCAN": 0.469, "TASK": 0.457, "LAK": 0.486}, {"member": "3.7% of the In sites (6.6×10²⁰ cm⁻³)", "HSE06": 0.449, "r²SCAN": 0.476, "TASK": 0.462, "LAK": 0.492}, {"member": "6.25% of the In sites (1.1×10²¹ cm⁻³)", "HSE06": 0.471, "r²SCAN": 0.495, "TASK": 0.481, "LAK": 0.512}], "agreement": {"margin": 0.04, "all methods": {"on_each_member's_sign": {"agree": 4, "disagree": 0}, "on_each_pair's_order": {"agree": 0, "disagree": 0, "too_close_to_tell": 6}}, "TASK against r²SCAN": {"on_each_member's_sign": {"agree": 4, "disagree": 0}, "on_each_pair's_order": {"agree": 0, "disagree": 0, "too_close_to_tell": 6}, "mean_difference": -0.014, "mean_absolute_difference_as_percent_of_the_mean_size": 2.9, "mean_absolute_difference_in_changes_between_members_as_percent_of_their_mean_size": null}, "LAK against r²SCAN": {"on_each_member's_sign": {"agree": 4, "disagree": 0}, "on_each_pair's_order": {"agree": 0, "disagree": 0, "too_close_to_tell": 6}, "mean_difference": 0.0163, "mean_absolute_difference_as_percent_of_the_mean_size": 3.4, "mean_absolute_difference_in_changes_between_members_as_percent_of_their_mean_size": null}, "HSE06 against r²SCAN": {"on_each_member's_sign": {"agree": 3, "disagree": 0}, "on_each_pair's_order": {"agree": 0, "disagree": 0, "too_close_to_tell": 3}, "mean_difference": -0.0257, "mean_absolute_difference_as_percent_of_the_mean_size": 5.3, "mean_absolute_difference_in_changes_between_members_as_percent_of_their_mean_size": null}}}, {"quantity": "the holes' optical mass over that of the undoped host's rigid bands with as many, less one, in %", "methods_and_checks": ["Plane-wave PAW calculations in VASP 6.6.1 (our patched build) of ordered supercells with the undoped lattice, on r²SCAN's structures (with rVV10 in a layered host), with no spin–orbit coupling. Our own script unfolds their bands onto the host's. Between two shapes of cell, for 120 donors and acceptors in r²SCAN, the dopant's effect on the Fermi level differed by a median of 0.006 eV (2% of its depth), and for one in ten by over 0.04 eV (9%). Its effect on the mass differed by under 4% of the mass for nine in ten."], "members": [{"member": "1.56% of the In sites (2.8×10²⁰ cm⁻³)", "r²SCAN": 1.0, "TASK": 2.0, "LAK": 2.0}, {"member": "3.12% of the In sites (5.6×10²⁰ cm⁻³)", "HSE06": 0.0, "r²SCAN": 1.0, "TASK": 1.0, "LAK": 1.0}, {"member": "3.7% of the In sites (6.6×10²⁰ cm⁻³)", "HSE06": 0.0, "r²SCAN": 1.0, "TASK": 1.0, "LAK": 1.0}, {"member": "6.25% of the In sites (1.1×10²¹ cm⁻³)", "HSE06": 0.0, "r²SCAN": 1.0, "TASK": 1.0, "LAK": 1.0}], "agreement": {"margin": 8.0, "all methods": {"on_each_member's_sign": {"agree": 0, "disagree": 0, "too_close_to_tell": 4}, "on_each_pair's_order": {"agree": 0, "disagree": 0, "too_close_to_tell": 6}}, "TASK against r²SCAN": {"on_each_member's_sign": {"agree": 0, "disagree": 0, "too_close_to_tell": 4}, "on_each_pair's_order": {"agree": 0, "disagree": 0, "too_close_to_tell": 6}, "mean_difference": 0.25, "mean_absolute_difference_as_percent_of_the_mean_size": null, "mean_absolute_difference_in_changes_between_members_as_percent_of_their_mean_size": null}, "LAK against r²SCAN": {"on_each_member's_sign": {"agree": 0, "disagree": 0, "too_close_to_tell": 4}, "on_each_pair's_order": {"agree": 0, "disagree": 0, "too_close_to_tell": 6}, "mean_difference": 0.25, "mean_absolute_difference_as_percent_of_the_mean_size": null, "mean_absolute_difference_in_changes_between_members_as_percent_of_their_mean_size": null}, "HSE06 against r²SCAN": {"on_each_member's_sign": {"agree": 0, "disagree": 0, "too_close_to_tell": 3}, "on_each_pair's_order": {"agree": 0, "disagree": 0, "too_close_to_tell": 3}, "mean_difference": -1.0, "mean_absolute_difference_as_percent_of_the_mean_size": null, "mean_absolute_difference_in_changes_between_members_as_percent_of_their_mean_size": null}}}, {"quantity": "the rise of the vertical absorption edge with holes, at the undoped lattice, in eV", "methods_and_checks": ["Plane-wave PAW calculations in VASP 6.6.1 (our patched build) of ordered supercells with the undoped lattice, on r²SCAN's structures (with rVV10 in a layered host), with no spin–orbit coupling. Our own script unfolds their bands onto the host's. None of these functionals has the carriers' dynamical screening, which narrows a real doped crystal's gap, and only the hybrid has part of their exchange. The rise of the absorption edge, or of the Fermi level over the valence edge, missed our check: for 10 donors in oxides and GaN, HSE06's was always above the measured one, by a median of 0.24 eV, or 82%, and the meta-GGAs' by 0.23 to 0.29 eV. It had the right order in 39 of the 41 pairs of one lab's samples that differ by over 0.05 eV."], "members": [{"member": "1.56% of the In sites (2.8×10²⁰ cm⁻³)", "r²SCAN": 0.221, "TASK": 0.218, "LAK": 0.2}, {"member": "3.12% of the In sites (5.6×10²⁰ cm⁻³)", "HSE06": 0.352, "r²SCAN": 0.355, "TASK": 0.35, "LAK": 0.321}, {"member": "3.7% of the In sites (6.6×10²⁰ cm⁻³)", "HSE06": 0.39, "r²SCAN": 0.394, "TASK": 0.389, "LAK": 0.357}, {"member": "6.25% of the In sites (1.1×10²¹ cm⁻³)", "HSE06": 0.542, "r²SCAN": 0.545, "TASK": 0.539, "LAK": 0.492}], "agreement": {"margin": 0.03, "all methods": {"on_each_member's_sign": {"agree": 4, "disagree": 0}, "on_each_pair's_order": {"agree": 6, "disagree": 0}}, "TASK against r²SCAN": {"on_each_member's_sign": {"agree": 4, "disagree": 0}, "on_each_pair's_order": {"agree": 6, "disagree": 0}, "mean_difference": -0.00475, "mean_absolute_difference_as_percent_of_the_mean_size": 1.3, "mean_absolute_difference_in_changes_between_members_as_percent_of_their_mean_size": 0.9}, "LAK against r²SCAN": {"on_each_member's_sign": {"agree": 4, "disagree": 0}, "on_each_pair's_order": {"agree": 6, "disagree": 0}, "mean_difference": -0.0363, "mean_absolute_difference_as_percent_of_the_mean_size": 9.6, "mean_absolute_difference_in_changes_between_members_as_percent_of_their_mean_size": 9.8}, "HSE06 against r²SCAN": {"on_each_member's_sign": {"agree": 3, "disagree": 0}, "on_each_pair's_order": {"agree": 3, "disagree": 0}, "mean_difference": -0.00333, "mean_absolute_difference_as_percent_of_the_mean_size": 0.8, "mean_absolute_difference_in_changes_between_members_as_percent_of_their_mean_size": 0.5}}}, {"quantity": "the lattice's mean linear strain over the dopants' density, in Å³", "methods_and_checks": ["r²SCAN in VASP 6.6.1 (our patched build): the stress of an ordered supercell, relaxed at the undoped lattice, over the host's stiffness. Against measured lattices, for 17 dopants in Si, Ge, diamond, GaAs, GaSb and two oxides, the median error in the strain over the dopants' density was 0.25 Å³, or 9%, with every sign right, which passed our check. In those oxides, Nb's in SrTiO₃ was 1% too large, and Sn's in In₂O₃ 37% too small. It has no layered host."], "members": [{"member": "1.56% of the In sites (2.8×10²⁰ cm⁻³)", "r²SCAN": -4.64}, {"member": "3.12% of the In sites (5.6×10²⁰ cm⁻³)", "r²SCAN": -4.61}, {"member": "3.7% of the In sites (6.6×10²⁰ cm⁻³)", "r²SCAN": -4.6}, {"member": "6.25% of the In sites (1.1×10²¹ cm⁻³)", "r²SCAN": -4.57}]}]}